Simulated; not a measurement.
{"fragment": "CHCOH", "formula": "C2H2O", "face": "Ru(10-15)", "about": "Part of a network of reactions for the thermal atomic layer deposition of Ru on itself. The slab was cut from the crystal at rev-vdW-DF2's lattice (a = 2.711, c = 4.276 Å), and is 7.2 Å thick, with its lowest 50% of atoms held. It has narrow (0001) terraces, between steps of both close-packed sorts. In rev-vdW-DF2's tests of this slab with Cl, CO and an adatom, a finer k-mesh than the energies' moved an energy of adsorption by up to 0.01 eV (0.6%), a wider cell (where the site was the same) by 0.01 eV (0.6%), and more held layers by 0.13 eV (7.0%), where the percentages are of those energies' mean size.", "method": "Plane-wave PAW DFT. rev-vdW-DF2 made the structures and vibrations, from starts that learned potentials proposed, and r²SCAN+rVV10, optB88-vdW and RPBE are single points on those structures. optB88-vdW is close kin to rev-vdW-DF2, so their agreement shows little, and RPBE has no dispersion, so it binds large fragments too weakly. A star marks what is adsorbed. Each fragment is alone in its cell on a clean face, where a film that grows is crowded and rough. Energies are electronic, with no zero-point energy unless they say so. The slab is Ru80, with its lowest 40 atoms held, in a cell of 1.35 nm² by 22.5 Å, with a dipole correction. Its k-mesh is 2×2 shifted for structures and 3×3 for energies, which are extrapolated from a Gaussian smearing of 0.2 eV. Each energy had a search for lower electronic states. rev-vdW-DF2's also tested for a magnet, and the other methods have spin only where it found one. Free molecules and solids were relaxed in rev-vdW-DF2 too, in cells and meshes of their own, and each method has one cutoff for them and the slab. Atoms count as bonded within 1.22 times the sum of their covalent radii plus 0.1 Å, and hollows of different stacking aren't told apart. Wavenumbers are with the slab held still, so by the reduced mass the stretch of a bond to one of its atoms is too low, by up to about half where that atom is much the lighter.", "search": "The learned potential PET-MAD relaxed 112 starts, which were made by docking it at random sites. It then tried 64 changes to the lowest. Another learned potential relaxed 144 more starts. DFT relaxed 5 of the proposed structures.", "known_errors": ["Against 9 binding energies of H, O and small molecules on Ru, Rh and Ir, derived from measurements, the mean absolute error was 0.33 eV (29% of the mean size) in rev-vdW-DF2, 0.49 (43%) in r²SCAN+rVV10, 0.33 (29%) in optB88-vdW and 0.29 (25%) in RPBE. In rev-vdW-DF2, all of them were too strong. RPBE's error is mostly that of NH₃ and two alkanes, which it binds too weakly or not at all. In rev-vdW-DF2, 7 differences between them of over 0.2 eV (0.61 on average) were 25% off, and 100% had the right sign. So rev-vdW-DF2 missed our pass mark (0.2 eV and 25%, with differences under 50% off and 85% right in sign). Trends between faces are barely tested. No measured case had a halogen, a precursor or a large ligand, or was on Mo or a compound.", "A random 75 early fragments were searched again, about three times as hard and from another seed. In rev-vdW-DF2 that found a state over 0.1 eV lower (3% of a mean formation energy) in 6 of them, by at most 0.8 eV. The larger ones among them had had about 50 to 65 starts on PET-MAD, where later ones have 112."], "adsorption_energy_eV": {"reaction": "CHCOH(g) → CHCOH*", "rev-vdW-DF2": -3.85, "r²SCAN+rVV10": -4.18, "optB88-vdW": -3.65, "RPBE": -2.87, "range": "1.31 eV, 36% of their mean size (0.53 eV without RPBE)", "signs": "agree"}, "formation_energy_eV": {"reaction": "2 CH4(g) + H2O(g) → CHCOH* + 4 H2(g)", "rev-vdW-DF2": 1.65, "r²SCAN+rVV10": 1.81, "optB88-vdW": 1.78, "RPBE": 2.77, "range": "1.12 eV, 56% of their mean size (0.16 eV without RPBE)", "signs": "agree"}, "desorption": {"about": "Whole, by detailed balance with an ideal gas, assuming that every collision sticks with no barrier, on 15 sites a nm². It may react sooner. The adsorbate's atoms vibrate harmonically on a rigid slab, with imaginary modes and those under 50 cm⁻¹ raised to that, which understates the entropy of what is loosely bound.", "°C": [200, 300, 400], "rev-vdW-DF2_zero_point_change_on_adsorbing_eV": 0.02, "free_energy_of_adsorption_at_10_Pa_eV": {"rev-vdW-DF2": [-2.53, -2.25, -1.98], "r²SCAN+rVV10": [-2.86, -2.58, -2.3], "optB88-vdW": [-2.32, -2.05, -1.77], "RPBE": [-1.55, -1.27, -1.0]}, "log10_rate_constant_per_s": {"rev-vdW-DF2": [-22.9, -15.7, -10.8], "r²SCAN+rVV10": [-26.3, -18.6, -13.2], "optB88-vdW": [-20.7, -13.9, -9.2], "RPBE": [-12.4, -7.1, -3.4], "range": [13.9, 11.5, 9.8], "range_without_RPBE": [5.6, 4.7, 4.0]}}, "in_rev-vdW-DF2": {"bonded": "C to 3 Ru; H to 1 Ru; C to 2 Ru", "bonds_to_the_slab_Å": {"C1–Ru(s)": [2.13, 2.13, 2.19], "H2–Ru(s)": [1.93], "C3–Ru(s)": [2.13, 2.13]}, "own_bonds_Å": {"C1–H2": 1.18, "C1–C3": 1.44, "C3–O4": 1.37, "O4–H5": 0.97}, "bader_charge_e": -0.63, "bader_charges_e": {"C1": -0.43, "H2": 0.02, "C3": 0.27, "O4": -1.06, "H5": 0.56}, "work_function_eV": {"clean": 4.87, "with_it": 4.71}, "d_band_centre_of_the_bonded_atoms_when_clean_eV": -1.45, "largest_move_of_a_slab_atom_Å": 0.07, "wavenumbers_cm-1": "111 172 268 283 310 382 478 627 647 970 1109 1270 1280 2200 3624", "poses_and_their_eV_above_it_on_the_structures_mesh": [["C to 2 Ru (×2)", -0.02], ["C to 3 Ru; H to 1 Ru; C to 2 Ru", 0.0], ["C to 2 Ru (×2)", 0.14], ["C to 2 Ru (×2); O to 1 Ru", 0.24], ["C to 3 Ru (×2)", 0.46]], "structure_Å": "C1 0.00 0.00 0.13; H2 -0.91 -0.10 0.87; C3 1.21 0.13 0.91; O4 1.05 0.11 2.28; H5 1.93 0.20 2.69; Ru(s) 0.09 1.40 -1.47; Ru(s) 0.38 -1.35 -1.47; Ru(s) -2.02 -0.22 -0.70; Ru(s) 2.38 1.58 -0.11; Ru(s) 2.67 -1.04 -0.11"}, "run_times": ["a search for a fragment's poses with the learned potential PET-MAD (85 atoms): 529 s on 16 vCPUs (Intel Xeon).", "relaxations with a learned potential, and not DFT (85 atoms): 23 s on one shared H100.", "rev-vdW-DF2 relaxation of a slab, 6 runs (80 to 85 atoms): 45 to 372 s each on 16 vCPUs (AMD EPYC, Intel Xeon).", "rev-vdW-DF2 single point on a slab, with a search for lower electronic states, 4 runs (80 to 85 atoms): 29 to 461 s each on 16 vCPUs (AMD EPYC).", "r²SCAN+rVV10 single point on a slab, with a search for lower electronic states, 2 runs (80 to 85 atoms): 156 to 184 s each on 16 vCPUs (AMD EPYC).", "optB88-vdW single point on a slab, with a search for lower electronic states, 2 runs (80 to 85 atoms): 54 to 235 s each on 16 vCPUs (AMD EPYC, Intel Xeon).", "RPBE single point on a slab, with a search for lower electronic states, 2 runs (80 to 85 atoms): 37 to 79 s each on 16 vCPUs (AMD EPYC).", "rev-vdW-DF2 force constants of an adsorbate by finite differences in the DFT code (85 atoms): 1,794 s on 16 vCPUs (Intel Xeon)."]}